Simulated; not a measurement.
{"formula": "SmCd2", "space_group": "P6/mmm", "property": "magnetic moments under pressure", "method": {"name": "r²SCAN, from cells of slightly less and more volume with the shape and atoms relaxed, at 0 K", "program": "our DFT code", "known_error": "In our tests of r²SCAN on three strongly magnetic metals, the net moment's fall with pressure was within 12% of the measured one in two of them, but three times too small in YFe₂, and in 29 crystals whose d ln m/d ln V was 1 or more, another meta-GGA found no magnetic order in half, and typically differed by a factor of two in the rest; none of those tests used our PAW files with 4f in the core."}, "notes": ["The remaining notes are on the crystal's structure and ground state.", "A measured crystal that otherwise matches it is reported with a distortion to a lower symmetry, which the calculated one lacks.", "Sm is calculated as trivalent, with its 4f electrons held in the core, so their moment and levels are left out. Its PAW file is pslibrary's, regenerated with an added f projector that was set by agreement with VASP."], "caution": "Some of these results are doubtful; see the notes after them.", "values": {"log_moment_slope_with_log_volume": null, "hydrostatic_bulk_modulus_GPa": 52.6}, "structure": {"cell": {"a": 4.953, "c": 3.544}, "sites": [["Sm", "1a", 0, 0, 0], ["Cd", "2d", "1/3", "2/3", 0.5]], "relaxed_in": "r²SCAN", "starting_structure": "a measured one from the Crystallography Open Database"}, "ground_state": {"method": "r²SCAN", "program": "our DFT code", "energy_above_hull_meV_per_atom": 0, "magnetic_order_without_4f_moments": "ferromagnetic", "kind_of_order_is_decided_in_this_method": false}, "notes_on_the_results": {"notes": ["With 2% less and more volume (steps of 0.02 in ln V), and the shape and atoms relaxed, in the same magnetic order, the pressure changes by +1.07 and −1.03 GPa, which is a bulk modulus of 52.6 GPa. Each 1% of volume changes a by 0.15% and c by 0.69%.", "The integral of the spin density's size, which is 0.08 μB per atom, changes by −4.50% when squeezed and by +2.25% when stretched. Those make no single slope, as where the spin state changes. The squeezed side alone gives a d ln m/d ln V of 2.25 and the stretched side 1.12, and neither counts as a result.", "The remaining notes are on the crystal's structure and ground state.", "The crystal's relaxation began in space group P-3m1 with 3 atoms in the primitive cell, and ended within 0.03 Å of the higher symmetry of space group P6/mmm.", "The magnetic order is undecided, since the lowest states are too close to rank with confidence. DFT often gives a metal weak moments, outside its 4f shells, that the real one lacks, so this one's may not be real."]}, "run_times": {"this_property": ["Our DFT code, r²SCAN relaxation in a fixed cell, 7 runs (3 atoms, 3,087 k-points, spin-polarised, 1 step): 14 to 30 s each on 16 vCPUs (AMD EPYC), summing to 2.4 min."]}}